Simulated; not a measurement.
{"formula": "BaPtO2", "space_group": "Cmcm", "property": "phonon spectrum", "method": {"name": "harmonic phonons by finite displacements in r²SCAN", "program": "Our DFT code for the forces and phonopy 4.13 for the interpolation, with our own scripts for the force constants and sums", "known_error": "In our tests of r²SCAN, 11 of 136 crystals with a measured structure had an imaginary mode, and in 7 crystals whose lowest mode was at 20i to 73i cm⁻¹, VASP's lay within 9 cm⁻¹ of it."}, "notes": ["The force constants are from frozen waves at 6 distinct wavevectors, on a superlattice that is at least 10 Å across.", "The LO–TO splitting is from Born charges and ε∞ found by perturbation theory in our DFT code with r²SCAN.", "The zone's boundary is listed only where a wave doubles the cell.", "The dispersion's lines are in the reciprocal axes of the conventional cell, and run from Γ up to the wave that doubles the primitive cell. A point with * is interpolated, which is least sure for the lowest branches, and can make a real mode imaginary. At ζ = 0 the longitudinal modes have their shift for that direction.", "A negative frequency is an imaginary one.", "Wavevectors q are in the reciprocal axes of the conventional cell. After ≡ comes the shortest equivalent one.", "The values leave out spin–orbit coupling."], "caution": "Some of these results are doubtful; see the notes after them.", "structure": {"cell": {"a": 5.78, "b": 9.085, "c": 5.567}, "sites": [["Ba", "4c", 0, 0.345, 0.25], ["Pt", "4a", 0, 0, 0], ["O", "8g", 0.2272, 0.0816, 0.25]], "relaxed_in": "r²SCAN", "starting_structure": "a calculated one from the Alexandria database"}, "values": {"has_imaginary_modes": true, "most_imaginary_frequency_cm-1": -56, "most_imaginary_at": "Γ", "highest_frequency_cm-1": 562, "optical_frequencies_at_gamma_cm-1": [-56, 62, 80, 87, 95, 110, 113, 114, 233, 237, 304, 346, 384, 397, 435, 450, 453, 476, 477, 509, 555], "frequencies_at_zone_boundary_cm-1": {"q = (1, 0, 0) ≡ (0, 1, 0)": [-54, 36, 45, 51, 79, 96, 99, 100, 110, 112, 165, 234, 276, 372, 375, 388, 437, 442, 453, 454, 475, 476, 510, 562], "q = (1/2, 1/2, 0)": [-42, -20, 35, 55, 72, 87, 90, 95, 120, 123, 142, 232, 266, 338, 361, 396, 415, 427, 457, 472, 476, 495, 513, 550], "q = (0, 0, 1/2)": [14, 14, 35, 35, 54, 54, 93, 93, 116, 116, 152, 152, 295, 295, 354, 354, 409, 409, 479, 479, 500, 500, 537, 537], "q = (1/2, 1/2, 1/2)": [16, 16, 49, 49, 80, 80, 100, 100, 119, 119, 144, 144, 316, 316, 380, 380, 427, 427, 452, 452, 499, 499, 527, 527], "q = (1, 0, 1/2) ≡ (0, 1, 1/2)": [20, 20, 47, 47, 88, 88, 95, 95, 130, 130, 147, 147, 328, 328, 405, 405, 408, 408, 476, 476, 481, 481, 538, 538]}, "dispersion_cm-1": {"(ζ, 0, 0)": {"ζ = 0": [-56, 0, 0, 0, 62, 80, 95, 110, 113, 114, 137, 233, 237, 304, 347, 384, 397, 435, 453, 476, 477, 509, 530, 555], "ζ = 1/4*": [-50, -24, 31, 53, 53, 77, 95, 110, 115, 115, 136, 232, 254, 308, 354, 390, 399, 431, 456, 475, 475, 502, 527, 554], "ζ = 1/2*": [-44, -25, 39, 64, 76, 84, 95, 99, 114, 120, 143, 232, 279, 325, 368, 396, 410, 427, 458, 472, 476, 494, 509, 557], "ζ = 3/4*": [-52, 34, 35, 67, 78, 92, 96, 102, 110, 115, 158, 233, 281, 352, 377, 392, 431, 432, 456, 474, 475, 476, 502, 561], "ζ = 1": [-54, 36, 45, 51, 79, 96, 99, 100, 110, 112, 165, 234, 276, 372, 375, 388, 437, 442, 453, 454, 475, 476, 510, 562]}, "(0, ζ, 0)": {"ζ = 0": [-56, 0, 0, 0, 62, 80, 87, 95, 110, 113, 158, 237, 238, 304, 346, 384, 432, 435, 450, 453, 476, 477, 521, 555], "ζ = 1/4*": [-55, 11, 19, 41, 59, 74, 95, 95, 110, 113, 159, 238, 243, 314, 350, 385, 433, 435, 450, 453, 477, 477, 519, 556], "ζ = 1/2*": [-53, 22, 37, 53, 69, 74, 96, 102, 110, 113, 160, 236, 256, 339, 361, 386, 436, 438, 450, 453, 477, 478, 515, 559], "ζ = 3/4*": [-54, 32, 48, 49, 72, 94, 96, 102, 110, 112, 163, 235, 270, 362, 371, 388, 436, 441, 452, 453, 476, 477, 511, 561], "ζ = 1": [-54, 36, 45, 51, 79, 96, 99, 100, 110, 112, 165, 234, 276, 372, 375, 388, 437, 442, 453, 454, 475, 476, 510, 562]}, "(0, 0, ζ)": {"ζ = 0": [0, 0, 0, 44, 62, 80, 87, 96, 110, 113, 114, 233, 237, 304, 346, 384, 397, 450, 453, 476, 477, 509, 510, 555], "ζ = 1/8*": [-18, 10, 21, 52, 61, 78, 87, 93, 107, 115, 115, 226, 242, 308, 342, 387, 393, 440, 463, 476, 480, 510, 511, 554], "ζ = 1/4*": [-31, 19, 30, 58, 67, 68, 88, 94, 102, 115, 117, 208, 255, 320, 331, 384, 393, 429, 472, 477, 487, 508, 518, 550], "ζ = 1/3*": [-33, 26, 33, 55, 57, 64, 90, 99, 108, 116, 119, 191, 268, 321, 331, 376, 398, 422, 476, 477, 492, 506, 524, 547], "ζ = 3/8*": [-32, 29, 35, 49, 54, 61, 90, 97, 114, 116, 123, 182, 274, 315, 336, 371, 401, 418, 478, 478, 494, 505, 528, 545], "ζ = 1/2": [14, 14, 35, 35, 54, 54, 93, 93, 116, 116, 152, 152, 295, 295, 354, 354, 409, 409, 479, 479, 500, 500, 537, 537]}}, "density_of_states": {"bin_width_cm-1": 40, "percent_of_modes": [6, 12, 18, 6, 1, 2, 2, 3, 5, 6, 8, 10, 9, 6, 0], "percent_imaginary": 3.9}, "mean_frequency_cm-1": null, "zero_point_energy_meV_per_atom": null, "vibrational_entropy_J_per_K_mol_atoms": null, "isochoric_heat_capacity_J_per_K_mol_atoms": null}, "ground_state": {"method": "r²SCAN", "program": "our DFT code", "energy_above_hull_meV_per_atom": 75, "magnetic_order": "none"}, "notes_on_the_results": {"notes": ["There are imaginary modes at 3 of the 6 wavevectors that were calculated. The lowest calculated mode is 56i cm⁻¹ at Γ. It has 62% of its kinetic energy on Ba and 31% on Pt, and moves the atoms mostly along c. Ba moves furthest. So the crystal would distort at 0 K, unless zero-point motion prevents it. Heat can make such a structure stable, which harmonic phonons can't show.", "The optical frequencies at Γ are without the shift of the longitudinal modes, which takes none above the highest.", "The sums over the modes don't count as values, since they need every mode to be real. With every imaginary mode, which is 3.9% of all, taken as a real one of the same size, the sums over the zone give a mean frequency of 260 cm⁻¹, a zero-point energy of 48.4 meV per atom, and at 298 K an entropy of 31.3 and a heat capacity of 21.0 J/(K·mol of atoms).", "The remaining notes are on the crystal's structure and ground state.", "Another structure of this formula, one from our own calculations in space group Cmcm too but with its atoms arranged differently, lies 29 meV per atom below the crystal.", "In our tests on compounds of Rh, Ir, Pd, Pt or Au with oxygen or a halogen, so narrow a gap in r²SCAN was typically 45 to 65% narrower than HSE06's, which may itself be too wide."]}, "run_times": {"this_property": ["Our DFT code, r²SCAN single point, 11 runs (8 atoms, 6×6×6 k-mesh): 13 to 27 s each on 4 vCPUs (Intel Xeon), summing to 4.3 min.", "Our DFT code, r²SCAN single point, 28 runs (16 atoms, 108 k-points): 7 to 38 s each on 16 vCPUs, summing to 8.1 min.", "Our DFT code, r²SCAN DFPT permittivity and Born charges with their ground state (8 atoms, 144 k-points, further k-points of its own for the field's response): 32 s on 16 vCPUs (Intel Xeon).", "phonopy, phonon spectrum and thermal properties from given force constants (8 atoms): 1 s on 4 vCPUs (AMD EPYC).", "phonopy, phonon density of states from given force constants (8 atoms): 1 s on 4 vCPUs (AMD EPYC).", "phonopy, phonon dispersion from given force constants (8 atoms): 1 s on 4 vCPUs (AMD EPYC).", "Together these used 2.6 vCPU-hours."]}}